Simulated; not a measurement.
{"formula": "Lu3AlO6", "space_group": "Cmc2_1", "property": "band gap", "method": {"name": "HSE06, without phonons or spin–orbit coupling, but for the values that name the coupling", "program": "dft"}, "notes": ["Coordinates of k are in the reciprocal axes of the conventional cell."], "structure": {"cell": {"a": 8.642, "b": 10.806, "c": 5.269}, "sites": [["Lu", "4a", 0, 0.1023, 0], ["Lu", "8b", 0.192, 0.3947, 0.0486], ["Al", "4a", 0, 0.3049, 0.5818], ["O", "4a", 0, 0.2852, 0.2499], ["O", "4a", 0, 0.4572, 0.7091], ["O", "8b", 0.1553, 0.2367, 0.7508], ["O", "8b", 0.1609, 0.0178, 0.2749]], "relaxed_in": "r²SCAN", "starting_structure": "a calculated one from the Materials Project"}, "values": {"band_gap_eV": 5.79, "gap_type": "indirect", "valence_top_at": "zone-boundary point k = (0, 1, 0)", "conduction_bottom_at": "Γ", "least_direct_gap_eV": 5.89, "least_direct_gap_at": "Γ", "band_gap_with_spin_orbit_eV": 5.71}, "ground_state": {"method": "r²SCAN", "program": "dft", "energy_above_hull_meV_per_atom": 30, "band_gap_eV": 4.67, "magnetic_order": "none"}, "notes_on_the_results": {"notes": ["The gap with spin–orbit coupling is HSE06's, less the 0.08 eV that the coupling takes from the gap in r²SCAN on this structure."], "on_the_method": {"known_error": "In our tests on crystals other than halides to which it gave 4 to 6 eV, HSE06 missed 14 measured band gaps by 0.4 eV on average, nearly always too narrow, and 28 edges of absorption by as much, either way."}}, "run_times": {"this_property": ["HSE06 single point with band energies (20 atoms, 36 k-points, bands at 4 k-points): 54 s on 16 vCPUs (AMD EPYC).", "r²SCAN+SOC single point with band energies (20 atoms, 48 k-points, with a search for the band edges over many further k-points): 78 s on 16 vCPUs (AMD EPYC).", "Together these used 35 vCPU-minutes.", "Of these, the runs added for a study of the band edges with spin–orbit coupling (methods run: r²SCAN+SOC) used 21 vCPU-minutes.", "A calculation may also rest on runs that weren't added for it."]}}